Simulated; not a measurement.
{"material": "amorphous SiO₂/largely crystalline HfO₂ with an oxide layer of 75% Hg and 25% Ta", "family": "dipole layers between amorphous silica and largely crystalline hafnia", "design": {"dopant": "Hg", "codopant": "Ta", "share": 25}, "added_cations_1e14_per_cm2": {"Hg": 5.44, "Ta": 1.81}, "method": "Learned potentials made this structure. NEP89 quenched the two films, and PET-MAD relaxed them, and then, with every mass set to 25 u, melted the middle of the stack at 5000 K, held it at 3200 K for 4.5 ps, cooled it to 1400 K in 9 ps and then to 100 K, and relaxed it. r²SCAN at 500 eV (PAW, Γ point, dipole correction) then relaxed it for up to 12 steps, towards 0.12 eV/Å. Atoms tagged 0 stayed where the potentials put them, and those tagged 2 moved as one body. The undoped stacks' and crystalline oxides' values were calculated beforehand in the DFT code, with the same PAW files. A threshold shift is the vacuum step of a blank, which is the same stack with a layer of HfO₂, less this stack's.", "check_against_measurements": "This method missed its check: for six elements, differences between mean shifts were 0.32 V off, where 0.25 was allowed and predicting no change gives 0.44. That supports a large change's direction, and not its size. The other quantities are unchecked. No measured shift was compared for Hg.", "limits": "There is no silicon channel, gate metal or fixed charge, and the layer was put at the interface by hand. The potentials have no explicit long-range electrostatics. PET-MAD's energies favour large dipoles more than r²SCAN's do, so it probably exaggerates differences between layers. The slab's free faces can set its gap. The melt's height is fixed by an assumed volume for each oxide, which the added thickness mostly repeats.", "note": "This is one small glass. Its step scatters from glass to glass by 0.6 to 1.2 V, depending on the layer, so only the mean of many is a prediction. A state's shares are as the DFT code divides it among the atoms, and another division would give other shares.", "zero_of_the_shifts": "The blank only adds HfO₂ to HfO₂, which should shift nothing, yet its vacuum step lies 0.26 ± 0.05 V from that of the stack with no layer, for an unknown cause. So the zero of these shifts is unsure by about that much, and those from the blank were mostly more negative than the measured ones.", "r2SCAN": {"vacuum_step_hafnia_less_silica_eV": 0.002, "slab_gap_eV": 1.526, "highest_filled_state_shares": {"O": 0.96, "Si": 0.0, "Hf": 0.04, "Hg": 0.0, "Ta": 0.0}, "lowest_empty_state_shares": {"O": 0.51, "Si": 0.02, "Hf": 0.03, "Hg": 0.43, "Ta": 0.01}, "threshold_shift_V": -1.647, "largest_force_left_eV_per_angstrom": 1.138, "dopants": {"Hg": {"effective_coordination_number": 2.32, "oxygen_bond_angstrom": 2.066, "share_of_its_oxygens_on_Si": 0.38, "share_of_its_oxygens_on_Hf": 0.62}, "Ta": {"effective_coordination_number": 4.79, "oxygen_bond_angstrom": 1.939, "share_of_its_oxygens_on_Si": 0.09, "share_of_its_oxygens_on_Hf": 0.91}}, "Si_O_Si_bridges": 43, "oxygens_on_one_Si": 10, "O_O_bonds": 0}, "structure_from_the_learned_potentials": {"cell_angstrom": [10.5, 10.5, 29.0], "elements": "O O O O O O Si Si Si O O O Si O Si Si Si Si O O O O O Si O O O Si O O Si O O O Si O O O Si O O Si O O O O O Si Si O Si O O O O O Si O O Si O Si O Si Si Si O O Si O O O O Hf Hf O Hf Hf O O Hf O O O Hf O O O O O O O Hf O Hf O O O O O Hf Hf O O O Hf Hf Hf O Hf O Hf O O O Hf O Hf O O O O O Hf O O O O O Hf O O Hf O Hf O O O Hf O O Hf Hf O Hg Hg O O O O Ta O Hg O O Hg O O Hg O O Ta Hg", "tags": "1100110000001101000110000111010110110110110000010000101110000101010101111222211212222121212221212122212221121111211212122121111222121111111122121111111111111111111", "positions_angstrom": [[9.514, 5.051, 12.41], [3.43, 7.29, 10.737], [2.245, 6.961, 5.869], [9.739, 0.756, 5.082], [10.407, 1.529, 10.373], [6.516, 9.82, 10.313], [4.377, 3.445, 6.65], [8.325, 4.834, 6.43], [2.793, 5.748, 6.797], [3.972, 4.904, 6.018], [1.731, 2.239, 8.72], [9.006, 8.667, 5.41], [3.586, 3.482, 11.386], [2.365, 0.723, 13.534], [6.05, 4.673, 8.658], [7.64, 9.34, 11.341], [5.438, 9.182, 6.486], [8.047, 7.608, 6.207], [8.058, 1.578, 6.853], [2.336, 2.474, 11.186], [2.264, 8.743, 12.521], [2.16, 9.079, 7.619], [0.265, 2.458, 6.659], [9.608, 6.411, 8.441], [4.755, 3.789, 8.21], [3.336, 4.805, 10.451], [2.817, 6.359, 13.308], [10.369, 10.445, 10.685], [3.973, 8.956, 5.811], [7.008, 3.941, 9.732], [6.451, 1.424, 6.731], [8.958, 9.732, 10.504], [0.994, 6.544, 11.454], [10.213, 9.863, 7.289], [10.374, 5.414, 11.099], [0.47, 4.095, 10.346], [1.187, 9.284, 5.212], [5.463, 5.998, 9.393], [7.549, 1.335, 12.917], [9.506, 5.06, 7.543], [9.405, 6.105, 9.993], [2.382, 7.192, 12.007], [5.422, 9.258, 8.129], [1.712, 4.614, 7.269], [3.032, 2.526, 6.536], [6.487, 8.022, 6.08], [5.645, 2.652, 6.018], [3.859, 6.158, 9.65], [9.346, 2.083, 5.993], [3.34, 6.514, 8.11], [2.411, 8.58, 6.083], [6.914, 4.845, 7.277], [7.579, 10.23, 12.729], [8.411, 7.38, 7.816], [0.812, 9.585, 9.704], [7.556, 7.818, 11.863], [1.089, 2.608, 10.167], [0.404, 7.352, 8.213], [8.251, 6.157, 5.493], [1.647, 2.975, 7.291], [6.047, 0.08, 5.927], [1.414, 9.92, 13.254], [5.942, 1.275, 8.263], [6.489, 3.297, 11.118], [10.173, 9.781, 5.668], [5.47, 10.46, 9.228], [8.738, 3.546, 5.509], [4.178, 0.203, 10.148], [0.667, 8.96, 8.233], [4.96, 2.787, 10.899], [0.264, 10.341, 12.227], [8.945, 1.798, 13.576], [9.317, 7.034, 19.91], [2.051, 4.489, 22.386], [9.048, 4.483, 22.392], [0.299, 0.347, 22.094], [0.304, 7.072, 23.487], [7.34, 7.475, 19.425], [7.598, 4.3, 14.884], [7.302, 5.598, 22.107], [6.073, 0.235, 18.662], [7.302, 0.349, 22.101], [5.554, 5.928, 23.918], [0.284, 3.069, 21.903], [3.8, 1.819, 23.487], [7.614, 6.364, 17.888], [2.049, 0.679, 23.904], [2.006, 9.581, 20.205], [5.548, 3.117, 23.871], [10.256, 1.736, 18.283], [2.059, 8.372, 23.85], [3.818, 8.321, 21.898], [0.295, 1.82, 23.486], [3.706, 3.614, 13.027], [3.809, 7.074, 23.486], [8.922, 4.316, 20.259], [9.055, 8.37, 23.864], [5.05, 5.423, 15.08], [2.055, 5.932, 23.91], [2.043, 3.119, 23.853], [5.554, 9.734, 22.382], [0.352, 8.532, 19.728], [9.051, 0.674, 23.912], [3.804, 0.349, 22.092], [5.559, 8.37, 23.862], [0.171, 5.402, 19.748], [7.222, 3.222, 19.677], [5.554, 4.483, 22.394], [5.438, 9.826, 20.217], [4.002, 5.294, 19.55], [2.1, 4.165, 15.656], [5.714, 3.785, 14.177], [5.546, 0.674, 23.909], [5.433, 2.164, 18.98], [7.442, 9.177, 18.478], [7.298, 1.82, 23.494], [4.869, 0.465, 17.039], [9.05, 9.733, 22.385], [4.184, 4.552, 17.8], [9.057, 5.927, 23.916], [3.808, 3.07, 21.905], [7.476, 3.616, 17.777], [3.806, 5.596, 22.102], [0.804, 3.032, 17.164], [8.243, 0.454, 16.754], [5.653, 4.476, 20.266], [4.193, 2.623, 15.313], [9.042, 3.117, 23.869], [7.296, 3.067, 21.909], [2.052, 9.738, 22.378], [9.32, 9.846, 20.231], [0.301, 5.595, 22.101], [4.228, 2.546, 17.402], [2.462, 2.443, 18.07], [8.434, 4.932, 16.728], [5.135, 7.004, 19.379], [9.87, 3.666, 15.78], [2.536, 7.246, 16.29], [3.167, 5.783, 15.168], [6.335, 1.829, 13.841], [0.298, 8.32, 21.901], [7.307, 7.074, 23.493], [9.422, 3.669, 13.883], [7.308, 8.318, 21.903], [0.54, 7.19, 15.988], [4.508, 10.339, 12.207], [0.881, 3.279, 13.445], [1.348, 6.918, 19.146], [10.328, 4.773, 17.898], [1.296, 1.693, 15.697], [9.172, 0.24, 18.449], [6.439, 4.294, 12.381], [9.656, 10.361, 15.439], [7.44, 2.022, 11.437], [0.664, 9.336, 14.558], [4.859, 10.418, 14.85], [2.092, 4.707, 20.23], [10.39, 9.332, 17.932], [3.635, 8.478, 19.543], [9.145, 6.592, 15.389], [7.735, 1.262, 19.384], [2.302, 2.528, 14.37], [8.361, 7.223, 13.604]]}, "structure_after_r2SCAN": {"cell_angstrom": [10.5, 10.5, 29.0], "elements": "O O O O O O Si Si Si O O O Si O Si Si Si Si O O O O O Si O O O Si O O Si O O O Si O O O Si O O Si O O O O O Si Si O Si O O O O O Si O O Si O Si O Si Si Si O O Si O O O O Hf Hf O Hf Hf O O Hf O O O Hf O O O O O O O Hf O Hf O O O O O Hf Hf O O O Hf Hf Hf O Hf O Hf O O O Hf O Hf O O O O O Hf O O O O O Hf O O Hf O Hf O O O Hf O O Hf Hf O Hg Hg O O O O Ta O Hg O O Hg O O Hg O O Ta Hg", "tags": "1100110000001101000110000111010110110110110000010000101110000101010101111222211212222121212221212122212221121111211212122121111222121111111122121111111111111111111", "positions_angstrom": [[9.54, 5.118, 12.419], [3.486, 7.249, 10.819], [2.245, 6.961, 5.869], [9.739, 0.756, 5.082], [10.367, 1.544, 10.365], [6.447, 9.848, 10.349], [4.377, 3.445, 6.65], [8.325, 4.834, 6.43], [2.793, 5.748, 6.797], [3.972, 4.904, 6.018], [1.731, 2.239, 8.72], [9.006, 8.667, 5.41], [3.553, 3.534, 11.324], [2.712, 0.623, 13.581], [6.05, 4.673, 8.658], [7.523, 9.325, 11.416], [5.438, 9.182, 6.486], [8.047, 7.608, 6.207], [8.058, 1.578, 6.853], [2.311, 2.498, 11.156], [2.344, 8.682, 12.61], [2.16, 9.079, 7.619], [0.265, 2.458, 6.659], [9.608, 6.411, 8.441], [4.755, 3.789, 8.21], [3.275, 4.815, 10.38], [2.798, 6.308, 13.435], [10.379, 10.473, 10.757], [3.973, 8.956, 5.811], [7.022, 3.9, 9.688], [6.451, 1.424, 6.731], [8.938, 9.81, 10.826], [1.056, 6.531, 11.474], [10.213, 9.863, 7.289], [10.398, 5.454, 11.102], [0.45, 4.114, 10.341], [1.187, 9.284, 5.212], [5.465, 5.979, 9.423], [7.413, 1.289, 12.83], [9.506, 5.06, 7.543], [9.422, 6.144, 10.004], [2.44, 7.126, 12.105], [5.422, 9.258, 8.129], [1.712, 4.614, 7.269], [3.032, 2.526, 6.536], [6.487, 8.022, 6.08], [5.645, 2.652, 6.018], [3.86, 6.181, 9.647], [9.346, 2.083, 5.993], [3.34, 6.514, 8.11], [2.411, 8.58, 6.083], [6.914, 4.845, 7.277], [7.3, 10.184, 12.809], [8.411, 7.38, 7.816], [0.718, 9.571, 9.722], [7.479, 7.789, 11.881], [1.042, 2.626, 10.141], [0.404, 7.352, 8.213], [8.251, 6.157, 5.493], [1.647, 2.975, 7.291], [6.047, 0.08, 5.927], [1.573, 9.916, 13.314], [5.942, 1.275, 8.263], [6.468, 3.246, 11.043], [10.173, 9.781, 5.668], [5.497, 10.466, 9.177], [8.738, 3.546, 5.509], [4.066, 0.275, 9.828], [0.667, 8.96, 8.233], [4.913, 2.816, 10.83], [0.558, 10.479, 12.207], [8.78, 1.799, 13.482], [9.051, 7.201, 19.849], [1.814, 4.645, 22.194], [8.811, 4.639, 22.2], [0.062, 0.504, 21.902], [0.067, 7.228, 23.295], [7.132, 7.716, 19.311], [7.566, 4.379, 14.787], [7.065, 5.754, 21.915], [5.805, 0.437, 18.679], [7.065, 0.505, 21.909], [5.316, 6.085, 23.726], [0.046, 3.225, 21.711], [3.563, 1.976, 23.295], [7.482, 6.525, 17.812], [1.812, 0.836, 23.712], [1.741, 9.734, 19.976], [5.311, 3.273, 23.679], [10.051, 1.712, 18.053], [1.822, 8.528, 23.658], [3.581, 8.478, 21.706], [0.058, 1.977, 23.294], [3.699, 3.64, 12.954], [3.572, 7.231, 23.294], [8.677, 4.478, 20.047], [8.818, 8.526, 23.672], [5.131, 5.738, 14.844], [1.818, 6.089, 23.718], [1.806, 3.275, 23.661], [5.318, 9.89, 22.19], [0.08, 8.69, 19.559], [8.814, 0.83, 23.72], [3.567, 0.505, 21.9], [5.322, 8.527, 23.67], [-0.073, 5.588, 19.604], [7.01, 3.42, 19.54], [5.317, 4.64, 22.202], [5.23, 9.867, 20.094], [3.793, 5.588, 19.446], [2.008, 4.302, 15.495], [5.687, 4.025, 14.132], [5.309, 0.83, 23.717], [5.157, 2.351, 18.999], [7.139, 9.402, 18.224], [7.061, 1.977, 23.302], [4.546, 0.647, 17.081], [8.813, 9.89, 22.192], [3.914, 4.945, 17.557], [8.82, 6.083, 23.724], [3.571, 3.226, 21.713], [7.134, 3.812, 17.588], [3.569, 5.752, 21.91], [0.614, 3.036, 17.106], [8.046, 0.568, 16.38], [5.418, 4.688, 20.048], [4.288, 2.974, 15.359], [8.805, 3.274, 23.677], [7.059, 3.223, 21.716], [1.816, 9.894, 22.186], [9.0, 9.965, 19.982], [0.064, 5.751, 21.909], [4.069, 2.903, 17.433], [2.302, 2.774, 18.072], [8.321, 5.064, 16.693], [4.94, 7.236, 19.214], [9.798, 3.673, 15.654], [2.544, 7.461, 16.264], [3.247, 5.903, 15.384], [6.136, 1.824, 13.688], [0.061, 8.476, 21.709], [7.07, 7.23, 23.301], [9.317, 3.67, 13.795], [7.071, 8.475, 21.711], [0.516, 7.298, 16.055], [3.738, 10.872, 11.764], [0.796, 3.155, 13.354], [0.924, 7.09, 18.754], [10.126, 4.768, 17.794], [1.416, 1.762, 15.638], [8.849, 0.277, 18.174], [6.523, 4.221, 12.312], [9.614, 10.439, 15.264], [7.305, 1.896, 11.334], [0.721, 9.449, 14.582], [5.528, 11.22, 15.281], [1.876, 5.022, 20.042], [10.081, 9.396, 17.702], [3.368, 8.655, 19.334], [9.133, 6.657, 15.394], [7.521, 1.468, 19.103], [2.268, 2.759, 14.346], [8.341, 7.249, 13.618]]}, "run_times": ["melt and quench of 2 cells with the learned potential PET-MAD, 64 runs (163 atoms): 2,090 to 4,747 s each on 4 vCPUs (AMD EPYC, Intel Xeon).", "r²SCAN relaxation, 121 runs (163 atoms): 178 to 1,068 s each on 16 vCPUs (AMD EPYC, Intel Xeon).", "HSE06 single point, 3 runs (163 atoms): 569 to 988 s each on 16 vCPUs (AMD EPYC, Intel Xeon)."]}